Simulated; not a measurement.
{"formula": "RuAsSe", "space_group": "P2_1", "property": "point defect", "of": {"defect": "As vacancy", "site": ["As", "2a", 0.3501, 0.6332, 0.3758]}, "method": {"name": "HSE06 supercell at one k-point, with the atoms held where r²SCAN left them after a search in PBEsol, and corrected for its size", "program": "VASP 6.6.1, with our DFT code for the band gap and the permittivities, and pydefect 0.10.1 for the correction"}, "notes": ["Each charge's spin was chosen at a k-point that splits degenerate levels, and in PBEsol unless another came close there, so a higher one may be the true one."], "caution": "Some of these results are doubtful; see the notes after them.", "structure": {"cell": {"a": 6.12, "b": 6.09, "c": 6.201, "beta": 112.98}, "sites": [["Ru", "2a", 0.2243, 0, 0.4571], ["Ru", "2a", 0.2247, 0.4985, 0.9591], ["As", "2a", 0.1553, 0.1397, 0.0737], ["As", "2a", 0.3501, 0.6332, 0.3758], ["Se", "2a", 0.1603, 0.3748, 0.5672], ["Se", "2a", 0.3461, 0.8808, 0.8799]], "relaxed_in": "r²SCAN", "starting_structure": "a calculated one from the Open Quantum Materials Database"}, "values": {"host_band_gap_eV": 1.69, "stable_charges": null, "transition_levels": [{"charges": "0/-1", "above_valence_band_eV": 0.95, "below_conduction_band_eV": 0.74}, {"charges": "-1/-2", "above_valence_band_eV": null, "below_conduction_band_eV": null}]}, "ground_state": {"method": "r²SCAN", "program": "our DFT code", "energy_above_hull_meV_per_atom": 33, "magnetic_order": "none"}, "notes_on_the_results": {"notes": ["Charges from +3 to −3 were calculated, in a supercell of 72 atoms whose images lie 11.5 Å apart. There, at one mean-value k-point, away from Γ, VASP relaxed 23 defect structures with PBEsol, and then, with r²SCAN, the best at each charge that the defect held. A relaxation stops, often at its first step in the second functional, once it is predicted to gain under 4 meV more in the first or 8 meV in the second, and that gain is counted. One that runs out of steps may have up to 50 meV left. The size correction (after Kumagai and Oba) uses a static permittivity of 23 to 26 by axis. Of two sites it is on the one that is lowest at a charge of +1, by 0.97 eV in PBEsol. Its other charges were started only there, and on another site its levels may differ.", "VASP then ran HSE06 on seven of the defect's structures and on the perfect cell, with the atoms held. Those are the states that were stable in r²SCAN or might become so, and the hybrid hasn't tested any other charge. The valence-band top is the perfect cell's highest level, moved by r²SCAN's step from its k-point to the true top, and the gap of 1.7 eV is HSE06's by our DFT code.", "A carrier is widely spread in the hybrid. In so small a cell its exchange with itself and the size correction then make its level too deep, so that isn't settled.", "A charge of +1 or −3 isn't counted, since its last carriers may belong to the host, and stay near the defect only in so small a cell. But it may be a real state of the defect.", "As the Fermi level rises through the gap, the defect's charge seems to go from +1 to 0, then −1, then −2, then −3. (+1/0) isn't settled, and came out 0.60 eV above the valence-band top and 1.09 eV below the conduction-band bottom. (0/−1) lies 0.95 eV above the valence-band top and 0.74 eV below the conduction-band bottom. (−1/−2) isn't settled, and came out 1.30 eV above the valence-band top and 0.39 eV below the conduction-band bottom. (−2/−3) isn't settled, and came out 1.56 eV above the valence-band top and 0.13 eV below the conduction-band bottom.", "Counting from the valence-band top, the study from r²SCAN's energies, in the same gap, has (0/−1) at 0.91 eV.", "At a charge of +1, its 3 nearest Ru (at first 2.48 to 2.53 Å away) move about 0.05 Å outwards, and its nearest Se (at first 2.51 Å away) moves about 0.2 Å inwards. At a charge of 0, with one unpaired electron and 59% of the atoms' spin on two Ru, its 3 nearest Ru (at first 2.48 to 2.53 Å away) move about 0.05 Å outwards, and its nearest Se (at first 2.51 Å away) moves about 0.2 Å inwards. At a charge of −1, its 3 nearest Ru (at first 2.48 to 2.53 Å away) move about 0.05 Å outwards, and its nearest Se (at first 2.51 Å away) moves about 0.2 Å inwards. At a charge of −2, with one unpaired electron and 64% of the atoms' spin on two Ru, its 3 nearest Ru (at first 2.48 to 2.53 Å away) move about 0.1 Å outwards, and its nearest Se (at first 2.51 Å away) moves about 0.2 Å inwards. At a charge of −3, with two unpaired electrons and 67% of the atoms' spin on three Ru, its 3 nearest Ru (at first 2.48 to 2.53 Å away) move about 0.1 Å outwards, and its nearest Se (at first 2.51 Å away) moves about 0.2 Å inwards.", "At a charge of +3, HSE06 leaves a force of 0.7 eV/Å, net of any in the perfect cell, on an atom of a localised state that misses being stable by 0.21 eV, so that state might gain up to some tenths of an eV by relaxing. At a charge of −2 and −3 a carrier has a wide orbital, which in so small a cell gains up to 0.10 eV too much by exchange with itself, so it may be bound that much less.", "That near the conduction-band bottom, and at so high a charge, (−2/−3) may not lie in the gap at all, given the error of the correction for the cell's size.", "The remaining notes are on the crystal's structure and ground state.", "The crystal lies 33 meV per atom above another structure of this formula, one from our own calculations in space group P2_1/c.", "At its size, the gap in r²SCAN is typically 20 to 40% too narrow, by our tests, and can be under half the real one."], "on_the_method": {"known_error": "This sort of defect wasn't checked systematically, but donors' levels deeper than 0.1 eV were 0.3 eV from measured ones on average, and anion vacancies' 0.5 eV."}}, "run_times": {"this_property": ["Our DFT code, r²SCAN single point (12 atoms, 48 k-points): 19 s on 4 vCPUs (Intel Xeon).", "Our DFT code, HSE06 single point with band energies (12 atoms, 72 k-points, bands at 6 k-points): 4.7 min on 16 vCPUs (Intel Xeon).", "Our DFT code, r²SCAN single point with band energies (12 atoms, 96 k-points, bands at 4 k-points): 29 s on 4 vCPUs (Intel Xeon).", "Our DFT code, r²SCAN DFPT Γ-point phonons, permittivity and Born charges with their ground state (12 atoms, 5×5×5 k-mesh, further k-points of its own for the field's response): 3.1 min on 16 vCPUs (Intel Xeon).", "pydefect, finite-size charge corrections, 35 runs: 1 to 4 s each on 4 vCPUs, summing to 84 s.", "Its runs, timed or not, include those on the perfect crystal, and the semilocal search for the defect's structures."]}}